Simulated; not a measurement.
{"formula": "Ba2RuOF6", "space_group": "Cc", "property": "surface energy and band edges", "of": {"face": "(0 1 0)", "termination": "F, with F at 0.12 Å and Ba at 0.22 Å beneath it as cut"}, "method": {"name": "r²SCAN on a slab, with HSE06 for the band edges that are marked so", "program": "dft", "known_error": "In our tests on ten faces, ionisation energies were on average 0.4 eV off in HSE06 and 0.8 in r²SCAN, and up to 1.1 and 1.7 too low (MgO), and seven faces' affinities 0.3 and 0.4 eV off on average, and up to 0.9 and 1.2; the surface energy is untested."}, "notes": ["The cut breaks 18.0 Ba–F (2.62 to 2.87 Å) and 3.0 Ba–O (3.14 Å) bonds per nm², for the two new faces together.", "The slab is bare and stoichiometric. A learned potential (PET-OMat) chose its cut and starting positions, from which r²SCAN relaxed it, with its middle held. A reconstruction may have been missed."], "caution": "Some of these results are doubtful; see the notes after them.", "values": {"surface_energy_J_per_m2": 0.46, "ionisation_energy_eV": 5.48, "electron_affinity_eV": 5.3, "ionisation_energy_hse06_eV": 5.9, "electron_affinity_hse06_eV": 5.55, "gap_at_face_eV": 0.18, "tensile_surface_stress_averaged_over_directions_N_per_m": 0.5, "outer_atoms_move_out_from_slab_middle_A": {"F": -0.08}}, "structure": {"cell": {"a": 11.495, "b": 9.312, "c": 7.135, "beta": 125.66}, "sites": [["Ba", "4a", 0, 0.1204, 0], ["Ba", "4a", 0.2012, 0.3312, 0.6565], ["Ru", "4a", 0.3725, 0.0027, 0.5367], ["O", "4a", 0.3669, 0.0388, 0.7821], ["F", "4a", -0.0027, 0.1537, 0.3674], ["F", "4a", 0.0634, 0.4072, 0.1817], ["F", "4a", 0.1783, 0.09, 0.8711], ["F", "4a", 0.2769, 0.1924, 0.3923], ["F", "4a", 0.3175, 0.4612, 0.0513], ["F", "4a", 0.4708, 0.1799, 0.1883]], "relaxed_in": "r²SCAN", "starting_structure": "a guess, made by putting other elements into another crystal's structure, and relaxing or resizing it with learned potentials", "slab": {"atoms": 100, "thickness_A": 23.3, "surface_cell": {"a": 7.14, "b": 9.35, "gamma": 92.7}}}, "ground_state": {"method": "r²SCAN", "program": "dft", "energy_above_hull_meV_per_atom": 6, "magnetic_order": "none"}, "notes_on_the_results": {"notes": ["Relaxing moves F atoms by up to 2.0 Å, so the values are of a face that has rearranged, and may no longer end as it was cut.", "The band edges in HSE06 rest on its gap for the crystal, of 0.36 eV. In our tests on eight semiconductors of Ru or Ir, HSE06's gaps were 0.3 eV wider than measured on average, and r²SCAN's were the nearer in six.", "The remaining notes are on the crystal's structure and ground state.", "In r²SCAN, a gap as narrow as this crystal's is often half the real one, or less."]}, "run_times": {"this_property": ["The learned potential PET-OMat, first guess at the structure, which DFT may not use (20 atoms): 11 s on 4 vCPUs (AMD EPYC).", "The learned potential PET-OMat, screening and relaxations of candidate slabs, 5 runs (at most 128 atoms): from 2.9 min (1 face) to 9.6 min (12 faces) on 16 vCPUs (AMD EPYC), summing to 24 min.", "r²SCAN relaxation in a fixed cell, 2 runs (12 k-points, cell with vacuum, 8 steps): 74 s (60 atoms) and 2.8 min (100 atoms) on 16 vCPUs (AMD EPYC).", "r²SCAN single point, 22 runs: from 16 s (20 atoms, 96 k-points) to 9.3 min (120 atoms, 32 k-points, cell with vacuum) on 16 vCPUs (AMD EPYC), summing to 49 min.", "r²SCAN single point with band energies (100 atoms, 12 k-points, bands at 17 k-points, cell with vacuum): 2.5 min on 16 vCPUs (AMD EPYC).", "r²SCAN single point with band energies, 2 runs (20 atoms, bands at 1 k-point): 13 s (45 k-points) and 16 s (60 k-points) on 4 vCPUs (AMD EPYC).", "HSE06 single point with band energies (20 atoms, 45 k-points, bands at 4 k-points): 60 s on 16 vCPUs (AMD EPYC).", "HSE06 single point (20 atoms, 45 k-points): 3.5 min on 16 vCPUs (AMD EPYC).", "HSE06 single point with band energies, 27 runs (20 atoms, 45 k-points): from 73 s (bands at 10 k-points) to 3.0 min (bands at 14 k-points) on 16 vCPUs (AMD EPYC), summing to 47 min.", "HSE06 single point (60 atoms, 6 k-points, cell with vacuum): 3.7 min on 16 vCPUs (AMD EPYC).", "Together these used 36 vCPU-hours.", "These runs were for 6 cuts of its faces together."]}}